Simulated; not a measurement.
{"formula": "Y4GeTe4", "space_group": "C2/m", "property": "point defect", "of": {"defect": "interstitial Te"}, "method": {"name": "r²SCAN+rVV10 supercell at one k-point, searched from several starting structures in PBEsol, corrected for its size, and set against HSE06's band edges", "program": "VASP 6.6.1, with our DFT code for the band edges and the permittivity, and pydefect 0.10.1 for the correction", "known_error": "This sort of defect wasn't checked systematically, but donors' levels deeper than 0.1 eV were 0.4 eV from measured ones on average, and anion vacancies' 0.6 eV; formation energies were 0.5 eV off for Schottky and Frenkel pairs, nearly all in halides, and a like calculation of neutral oxygen vacancies was 0.8 eV off; those tests had no host whose gap r²SCAN closes."}, "notes": ["Charges from 0 to −2 were calculated, in a supercell of 54 atoms whose images lie 11.3 Å apart. There, at one mean-value k-point, away from Γ, VASP relaxed eight defect structures with PBEsol, and then, with r²SCAN+rVV10, the best at each charge that the defect held. A relaxation stops, often at its first step in the second functional, once it is predicted to gain under 4 meV more in the first or 8 meV in the second, and that gain is counted. One that runs out of steps may have up to 50 meV left. The size correction (after Kumagai and Oba) uses a static permittivity of 17 to 24 by axis, from our DFT code's perturbation theory with r²SCAN. That functional gives this crystal next to no gap, so the permittivity is a rough one, from a coarse k-mesh that avoids the points of high symmetry.", "Only its likeliest places were calculated, so a lower one may have been missed. Only the nearest neighbours are listed, so longer bonds may be left out."], "caution": "Some of these results are doubtful; see the notes after them.", "values": {"host_band_gap_eV": 0.17, "stable_charges": [0], "further_charges_may_be_stable": true, "transition_levels": [], "formation_energy_with_fermi_level_at_valence_band_top_eV": {"0": 2.64}, "formation_energy_with_fermi_level_in_mid_gap_eV": 2.64, "growth_for_these_energies": {"favours_the_defect": "most", "chemical_potentials_from_elements_at_0_K_eV": {"Te": -1.32}, "in_equilibrium_with": ["elemental Ge", "solid Y₂Te₃ from the Materials Project"]}, "opposite_growth": {"chemical_potentials_from_elements_at_0_K_eV": {"Te": -1.62}, "in_equilibrium_with": ["solid Y₅GeTe₅ from Alexandria", "solid Y₃GeTe₂ (structure by analogy)"], "adds_to_formation_energy_eV": 0.31}}, "structure": {"cell": {"a": 14.326, "b": 4.29, "c": 10.53, "beta": 120.02}, "sites": [["Y", "4i", 0.1922, 0, 0.2917], ["Y", "4i", 0.4102, 0, 0.0944], ["Ge", "2a", 0, 0, 0], ["Te", "4i", 0.1945, 0, 0.7979], ["Te", "4i", 0.3987, 0, 0.5952]], "relaxed_in": "r²SCAN+rVV10", "starting_structure": "a guess, made by putting other elements into another crystal's structure, and relaxing or resizing it with learned potentials"}, "ground_state": {"method": "r²SCAN+rVV10", "program": "our DFT code", "energy_above_hull_meV_per_atom": 0, "magnetic_order": "none"}, "notes_on_the_results": {"notes": ["Aligned by the mean electrostatic potential, HSE06's valence-band top lies 0.13 eV below r²SCAN+rVV10's, and its conduction-band bottom 0.05 eV above r²SCAN+rVV10's, whose gap is 0.00 eV with the supercell's settings. Since its bands meet or nearly do, r²SCAN+rVV10's edges needn't be the same states as HSE06's, so whatever rests on them is rough. Spin–orbit coupling is left out, and may narrow that gap by up to a few tenths of an eV. Unless it is said below, a deep level stays put while those edges move, so its depth changes by that edge's shift.", "The defect is neutral at every Fermi level, with no level in the gap.", "At a charge of 0, it has 1 Y at 2.90 Å and 3 Te at 2.91 to 3.50 Å, and 2 Te atoms have moved 0.7 to 0.9 Å away from it.", "From its element at 0 K, whatever else that would form, it costs 1.32 eV less.", "No run was made at a positive charge, since the search stops where PBEsol shows no level of the defect's own for more holes, so such a state isn't ruled out.", "The remaining notes are on the crystal's structure and ground state.", "The ground state's bands, in r²SCAN+rVV10, touch or overlap only slightly, and that functional can close a real gap."]}, "run_times": {"this_property": ["Our DFT code, r²SCAN single point (9 atoms, 36 k-points): 16 s on 4 vCPUs (Intel Xeon).", "Our DFT code, r²SCAN single point (9 atoms, 300 k-points): 16 s on 16 vCPUs (Intel Xeon).", "Our DFT code, r²SCAN single point with band energies, 2 runs (9 atoms, 180 k-points): 9 s (bands at 27 k-points) and 21 s (bands at 233 k-points) on 16 vCPUs.", "Our DFT code, r²SCAN single point with band energies (9 atoms, 81 k-points, bands at 4 k-points): 22 s on 4 vCPUs (Intel Xeon).", "Our DFT code, HSE06 single point with band energies, 2 runs (9 atoms, 81 k-points, bands at 5 k-points): 3.5 to 4.8 min each on 16 vCPUs.", "Our DFT code, r²SCAN DFPT permittivity and Born charges with their ground state (9 atoms, 30 k-points): 2.5 min on 16 vCPUs (Intel Xeon).", "Our DFT code, r²SCAN DFPT Γ-point phonons with their ground state (9 atoms, 30 k-points): 4.7 min on 16 vCPUs (AMD EPYC).", "pydefect, finite-size charge corrections, 4 runs: 2 to 3 s each on 4 vCPUs, summing to 9 s.", "Its runs, timed or not, include those on the perfect crystal, and any on an element, but not those behind its hull of competing phases."]}}